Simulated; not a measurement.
{"formula": "Ba2CaPd3O6", "space_group": "Fmmm", "property": "band gap under pressure", "method": {"name": "r²SCAN, from cells of slightly less and more volume with the shape and atoms relaxed, at 0 K", "program": "dft", "known_error": "In our tests of r²SCAN on nine mostly stiff crystals without moments, the gap's dE/d ln V was on average 1.0 eV from the measured one and its dE/dP 7 meV per GPa, though a soft crystal's error per GPa can be many times that."}, "notes": ["The remaining notes are on the crystal's structure and ground state.", "In our tests on compounds of Rh, Ir, Pd, Pt or Au with oxygen or a halogen, the gap in r²SCAN was typically 30 to 50% narrower than HSE06's, which may itself be too wide."], "caution": "Some of these results are doubtful; see the notes after them.", "structure": {"cell": {"a": 8.768, "b": 11.472, "c": 15.015}, "sites": [["Ba", "8f", 0.25, 0.25, 0.25], ["Ba", "8h", 0, 0.2319, 0], ["Ca", "8i", 0, 0, 0.3291], ["Pd", "8g", 0.3257, 0, 0], ["Pd", "16n", 0.1584, 0, 0.1516], ["O", "16m", 0, 0.1175, 0.1947], ["O", "32p", 0.1875, 0.1171, 0.3986]], "relaxed_in": "r²SCAN", "starting_structure": "a measured one from the Crystallography Open Database"}, "values": {"gap_slope_with_pressure_meV_per_GPa": null, "gap_slope_with_log_volume_eV": null, "least_direct_gap_slope_with_log_volume_eV": 0.04, "hydrostatic_bulk_modulus_GPa": 86.0}, "ground_state": {"method": "r²SCAN", "program": "dft", "energy_above_hull_meV_per_atom": 0, "band_gap_eV": 1.71, "magnetic_order": "none"}, "notes_on_the_results": {"notes": ["With 2% less and more volume (steps of 0.02 in ln V), and the shape and atoms relaxed, the pressure changes by +1.81 and −1.63 GPa, which is a bulk modulus of 86.0 GPa. Each 1% of volume changes a by 0.28%, b by 0.41% and c by 0.31%.", "The r²SCAN gap changes by −11 meV when squeezed and by −3 meV when stretched. Those make no single slope, as the bottom of the conduction bands moves to another k-point when squeezed. The squeezed side alone gives a dE/d ln V of 0.57 eV and the stretched side −0.17, and neither counts as a result.", "The least direct gap changes by −3 meV when squeezed and by −2 meV when stretched, so its dE/d ln V is 0.04 eV and its dE/dP is −0.5 meV per GPa. The two sides differ, so that slope is rough.", "A slope of under 1 eV in the volume is within the method's error, so even its sign is unsure."]}, "run_times": {"this_property": ["r²SCAN relaxation in a fixed cell, 6 runs (24 atoms, 5×5×5 k-mesh): from 14 s (1 step) to 36 s (4 steps) on 16 vCPUs (AMD EPYC), summing to 2.5 min.", "r²SCAN single point with band energies, 3 runs (24 atoms, 32 k-points): from 13 s (bands at 38 k-points) to 17 s (bands at 44 k-points) on 16 vCPUs (AMD EPYC), summing to 44 s.", "Together these used 51 vCPU-minutes."]}}